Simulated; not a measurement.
{"formula": "Y3Fe7Si2", "space_group": "R-3m", "property": "magnetocrystalline anisotropy and orbital moments", "method": {"name": "r²SCAN with spin–orbit coupling, in the projected form, by second variation, summed by tetrahedra, without the spins' canting", "program": "dft", "known_error": "On 20 ferromagnetic metals in our tests, given their measured structures and orders, it had the measured easy direction for 16 and the anisotropy constant within a factor of two for 10, but another order can reverse its sign. r²SCAN has no unique form for spins that can tilt. On 60 random magnets with small cells, in the DFT code but with smearing, older PAW data and coarser k-meshes, the spin–orbit part in its multicollinear form, which we trust less, differed from the projected form's by a median of 21%, and had the other sign for 6."}, "notes": ["The anisotropy is for 0 K, and includes the dipolar energy. We haven't tested the orbital moments against measurements.", "The remaining notes are on the crystal's structure and ground state.", "r²SCAN puts the magnetic metals Cr, Fe and Co too low in energy beside many of their compounds, so one that has been made can seem unstable, most of all where that element is among its competing phases.", "r²SCAN can give a metal moments that are too large, or that the real one lacks, and can choose the wrong order."], "caution": "Some of these results are doubtful; see the notes after them.", "values": {"anisotropy_constant_MJ_per_m3": -0.4, "anisotropy_energy_meV_per_magnetic_atom": -0.067, "easy_plane_at_right_angles_to": "c", "direction_is_clear_of_the_k_point_error": true, "orbital_moments_μB": {"spins along c": {"Y2": -0.004, "Fe1": 0.039, "Fe2": 0.052}, "spins along a": {"Y2": -0.01, "Fe1": 0.05, "Fe2": 0.048}}}, "structure": {"cell": {"a": 5.2, "c": 23.882}, "sites": [["Y", "3a", 0, 0, 0], ["Y", "6c", 0, 0, 0.1418], ["Fe", "3b", 0, 0, 0.5], ["Fe", "18h", 0.1647, 0.8353, 0.4125], ["Si", "6c", 0, 0, 0.3317]], "relaxed_in": "r²SCAN", "starting_structure": "a calculated one from the Alexandria database"}, "ground_state": {"method": "r²SCAN", "program": "dft", "energy_above_hull_meV_per_atom": 93, "magnetic_order": "antiferromagnetic"}, "notes_on_the_results": {"notes": ["In the calculated order, spins are parallel out to 2.63 Å, and opposed in all of the Fe2–Fe2 pairs at 3.78 Å and in none at 4.44 Å. An element's sites are numbered as they come in the structure. The real crystal's pattern can be another.", "Spin–orbit coupling is added to the collinear state by second variation. In r²SCAN the spin moments within atomic spheres are Y2 ±0.47, Fe1 ±2.71, Fe2 ±2.46 μB. The magnetic atoms are taken to be those of Fe1 and Fe2.", "The spins lie in the plane at right angles to c. Along c they cost 0.067 meV per magnetic atom more, so K = −0.40 MJ/m³, to within about 0.01 from the k-points and how they are summed.", "In meV per magnetic atom, the energy along a less that along c is made of −0.004 from spin–orbit coupling in second variation with smearing, −0.001 from removing the smearing and −0.061 from the dipolar fields between the atoms (without a sample's shape). Half the change in each element's spin–orbit energy is Y −0.024, Fe +0.022, Si −0.002. That splits what two elements cause together equally between them, and would add up to the first part if second order were exact.", "Orbital moments are means over a site's atoms, projected on orthogonalised (Löwdin) atomic orbitals, in second variation, and positive where parallel to the atom's spin.", "The elements' parts nearly cancel, so second variation may be far off a self-consistent result.", "The dipolar part is summed over the spin density of the run without spin–orbit coupling. It leaves out each atom's field on itself, taking an atom to be all the points that lie nearest to it. With touching spheres as the atoms, it would be −0.060 meV per magnetic atom, in place of −0.061.", "In its projected form, r²SCAN sees the spin density only along the direction that is being tested, so a tilt of the spins away from that direction has no exchange field. Symmetry lets the spins cant when they lie along some of these directions. The projected form leaves out the energy of that canting, which can exceed the whole anisotropy, and reverse its sign.", "The finest k-mesh has 784 points. The directions' energies are summed on it by tetrahedra, which have no smearing but converge more slowly with the k-mesh. The density, the spin and orbital moments and the elements' shares have a Gaussian smearing of 0.1 eV. The PAW data and the cutoff, of 561 eV, are the defaults of the DFT code."]}, "run_times": {"this_property": ["r²SCAN single point (24 atoms, 98 k-points, spin-polarised): 28 s on 8 vCPUs (Intel Xeon).", "NumPy and SciPy, dipolar sum over the spin density: 14 s on 8 vCPUs (Intel Xeon).", "r²SCAN single point with force-theorem magnetic anisotropy, continued from the converged state, 2 runs (24 atoms, 98 k-points, spin-polarised): 93 s and 4.8 min (784-point k-mesh for the non-self-consistent bands) on 8 vCPUs (Intel Xeon).", "Together these used 56 vCPU-minutes."]}}